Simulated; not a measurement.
{"formula": "Ba3AgSb2O9", "space_group": "P-3m1", "property": "relaxed structure and formation energy", "method": {"name": "r²SCAN", "program": "dft", "known_error": "On oxides and halides in our tests, it missed measured formation enthalpies by 0.07 eV per atom and volumes by 1% on average. Its competing phases and elements may have used one too. Put on one zero, their energies agreed within 0.13 meV per atom in nine of ten, but about one magnetic run in fifty ended in another state."}, "notes": ["A learned potential took the relaxation's first steps, and DFT finished it. No distortion of lower symmetry was looked for, except any that an order of spins or orbitals brings, so the crystal may be unstable against one.", "The values with spin–orbit coupling rest on a further run, with no atom moved and the spins started along c. All the others leave it out.", "The hull is built from a list of measured and predicted phases of these elements, in the same method. Most of those were relaxed by a learned potential and then loosely by DFT, which in a few left the potential's cell as it was.", "In our tests the cohesive energies of 22 transition metals missed by 0.4 eV per atom on average, and a compound carries its elements' errors in proportion.", "The states at the Fermi level are averaged over about 0.1 eV.", "A label such as Ba1 counts that element's sites, in the structure's order.", "The formation energy is relative to fcc Ag, bcc Ba, rhombohedral Sb and O₂ molecules.", "Our list of phases has no other structure of this formula, so none was compared.", "Without a U, r²SCAN can turn an insulating oxide or halide with moments into a metal.", "r²SCAN can give a metal moments that are too large, or that the real one lacks, and can choose the wrong order."], "caution": "Some of these results are doubtful; see the notes after them.", "values": {"formation_energy_eV_per_atom": -2.081, "energy_above_hull_meV_per_atom": 24, "cohesive_energy_eV_per_atom": 4.72, "band_gap_eV": 0.0, "states_at_fermi_level_per_eV_per_atom": 0.08, "unenhanced_sommerfeld_coefficient_mJ_per_K2_per_mol_of_atoms": 0.19, "density_g_per_cm3": 6.98, "volume_Å3_per_atom": 14.4, "magnetic_order": "antiferromagnetic", "kind_of_order_is_decided_in_this_method": false, "net_moment_μB_per_formula_unit": 0.0, "formation_energy_with_spin_orbit_eV_per_atom": -2.076, "band_gap_with_spin_orbit_eV": 0.0, "states_at_fermi_level_with_spin_orbit_per_eV_per_atom": 0.08, "dimensions_of_bonding": 3, "is_polar": false, "nearest_neighbours_Å": {"Sb–O": 1.95, "Ag–O": 2.23, "Ba–O": 2.89}, "neighbours": {"Ag": "6 O at 2.23 Å [AgO₆ octahedron]", "Ba1": "12 O (6 at 2.89 and 6 at 2.93 Å) [BaO₁₂ cuboctahedron]", "Ba2": "12 O (3 at 2.93, 6 at 2.94 and 3 at 3.04 Å) [BaO₁₂ cuboctahedron]", "Sb": "6 O (3 at 1.95 and 3 at 2.07 Å) [SbO₆ octahedron]", "O1": "2 Sb at 2.07 Å (180° apart) and 4 Ba (2 at 2.93 and 2 at 3.04 Å)", "O2": "1 Sb at 1.95 Å, 1 Ag at 2.23 Å (Sb–O–Ag 177°) and 4 Ba (1 at 2.89, 1 at 2.93 and 2 at 2.94 Å)"}, "shortest_distances_of_other_pairs_Å": {"Ba–Sb": 3.54, "Ag–Ba": 3.56}, "lowest_mixture_of_other_formulas": [{"formula": "Ba4AgSb3O12", "space_group": "Im-3m", "share_of_atoms": 0.778, "formation_energy_eV_per_atom": -2.191, "structure_is_from": "Alexandria"}, {"formula": "Ba5Sb2O9(O2)", "space_group": "C2/c", "share_of_atoms": 0.1, "formation_energy_eV_per_atom": -2.439, "structure_is_by_analogy": true}, {"formula": "BaAg2O4", "space_group": "I4_1/a", "share_of_atoms": 0.097, "formation_energy_eV_per_atom": -1.074, "structure_is_by_analogy": true}, {"formula": "BaSb2O6", "space_group": "P-31m", "share_of_atoms": 0.025, "formation_energy_eV_per_atom": -2.075, "structure_is_from": "the Materials Project"}], "energy_above_that_mixture_meV_per_atom": 24}, "structure": {"cell": {"a": 5.859, "c": 7.264}, "sites": [["Ag", "1a", 0, 0, 0], ["Ba", "1b", 0, 0, 0.5], ["Ba", "2d", "1/3", "2/3", 0.1516], ["Sb", "2d", "1/3", "2/3", 0.6636], ["O", "3f", 0.5, 0, 0.5], ["O", "6i", 0.175, 0.825, 0.8147]], "relaxed_in": "r²SCAN", "before_relaxation": {"source": "a calculated one from the Alexandria database", "space_group": "P-3m1", "cell": {"a": 5.942, "c": 7.363}, "sites": [["Ag", "1a", 0, 0, 0], ["Ba", "1b", 0, 0, 0.5], ["Ba", "2d", "1/3", "2/3", 0.1523], ["Sb", "2d", "1/3", "2/3", 0.6642], ["O", "3f", 0.5, 0, 0.5], ["O", "6i", 0.175, 0.825, 0.8163]]}}, "notes_on_the_results": {"notes": ["Through its 6 O, Ag shares faces with 8 Ba, and corners with 6 Sb. Through its 12 O, Ba1 shares faces with 2 Ag, 6 Ba and 6 Sb, and corners with 12 Ba. Through its 12 O, Ba2 shares faces with 3 Ag, 6 Ba and 5 Sb, and corners with 12 Ba. Through its 6 O, Sb shares faces with 8 Ba, and corners with 3 Ag and 3 Sb (Sb–O–Sb 180°).", "The magnetic order is undecided, since the lowest states are too close to rank with confidence.", "The Ag ions lie on a symmetry axis and, by a rough count from the net moment, may have their d level partly filled, and no run started from a Jahn–Teller distortion that alternates from ion to ion. So r²SCAN could have missed a gap that needs such a distortion, or an order of the orbitals or charges."]}, "run_times": {"relaxation_and_ground_state": ["The learned potential PET-MAD, first guess at the structure, which DFT may not use (15 atoms): 12 s on 4 vCPUs (AMD EPYC).", "r²SCAN single point, 3 runs (15 atoms): from 12 s (144 k-points, light settings) to 19 s (144 k-points, spin-polarised, light settings) on 4 vCPUs (AMD EPYC), summing to 46 s.", "r²SCAN single point, 8 runs (spin-polarised): from 9 s (15 atoms, 240 k-points, light settings) to 45 s (60 atoms, 60 k-points, light settings) on 16 vCPUs (AMD EPYC), summing to 3.2 min.", "r²SCAN relaxation (15 atoms, 240 k-points, spin-polarised, 6 steps): 19 s on 16 vCPUs (AMD EPYC).", "r²SCAN single point with band energies (30 atoms, 243 k-points, bands at 99 k-points, spin-polarised): 83 s on 16 vCPUs (AMD EPYC).", "r²SCAN single point with density of states (30 atoms, 50 k-points, 400-point k-mesh for the density of states, spin-polarised): 42 s on 16 vCPUs (AMD EPYC).", "r²SCAN+SOC single point with density of states (30 atoms, 50 k-points, 400-point k-mesh for the density of states): 8.8 min on 16 vCPUs (AMD EPYC).", "Together these used 3.9 vCPU-hours."]}}